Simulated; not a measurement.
{"formula": "Sr", "space_group": "P6_3/mmc", "property": "magnetic ground state among collinear orders", "method": {"name": "r²SCAN", "program": "dft", "known_error": "On metals with no moment on V to Ni or in an f shell in our tests, it told rightly whether a magnet has a net moment or is an antiferromagnet in 4 of 7, gave moments to 7 of 18 that have no magnetic order, and made weak magnets' moments several times too large. Its competing phases and elements may have used any of our builds. Put on one zero, their energies agreed within 0.13 meV per atom in nine of ten, but about one magnetic run in fifty ended in another state."}, "notes": ["The moments are spins alone, and a site's is that within a sphere whose radius is about 0.4 of its atom's shortest bond.", "A label such as Sr1 counts that element's sites, in the structure's order.", "A crystal with this formula and space group has been made, but this one began from another, predicted structure, and needn't have the same arrangement of atoms."], "caution": "Some of these results are doubtful; see the notes after them.", "values": {"magnetic_order": "ferromagnetic", "kind_of_order_is_decided_in_this_method": false, "net_moment_μB_per_formula_unit": 0.12, "magnetisation_T": 0.024, "site_moments_μB": {"Sr1": 0.03}, "spin_polarisation_at_fermi_level_percent": -44, "list_of_orders": [{"order": "parallel spins", "energy_meV_per_magnetic_atom": 0}, {"order": "no moments", "energy_meV_per_magnetic_atom": 37}]}, "structure": {"cell": {"a": 4.309, "c": 14.135}, "sites": [["Sr", "2a", 0, 0, 0], ["Sr", "2c", "1/3", "2/3", 0.25]], "relaxed_in": "r²SCAN", "starting_structure": "a calculated one from the Alexandria database"}, "ground_state": {"method": "r²SCAN", "program": "dft", "energy_above_hull_meV_per_atom": 0}, "notes_on_the_results": {"notes": ["By their coarse meshes of k-points, the list's energies can be several meV off.", "The polarisation is averaged over about 0.1 eV, and is negative since it favours the minority spin.", "The magnetic order is undecided, since no order with opposed spins was tried. The values are for parallel spins. DFT often gives a metal weak moments that the real one lacks, so this one's may not be real.", "This is the lowest state found from two collinear starts. The list's distances and energies, per magnetic atom, are from rougher runs with fewer k-points, on the structure relaxed from parallel spins. With the two compared states relaxed and with the full k-points, the best other state lies 43 meV per magnetic atom higher. Most of the moment lies outside the spheres of the atoms that count as magnetic, so these energies aren't couplings between those atoms' spins. The atoms that count as magnetic here are half of the Sr."]}}